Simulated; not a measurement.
{"formula": "Y2GaSi2", "space_group": "Immm", "property": "plasma frequency and Fermi velocity", "method": {"name": "r²SCAN", "program": "The DFT code and BoltzTraP2 26.3.1", "known_error": "In our tests on 28 metals, its plasma frequencies missed the measured ones by 13% in the median and were mostly too high, most of all in the magnets Fe and FeSn, at 1.7 and 2.6 times the measured."}, "notes": ["BoltzTraP2 interpolated the bands from 911 irreducible k-points. The sums over the Fermi surface are at 300 K, without spin–orbit coupling. The plasma frequency is Drude's, unscreened. All electrons are taken to have one mean free path λ, which isn't calculated. Correlations that make electrons heavier are left out."], "structure": {"cell": {"a": 4.04, "b": 5.882, "c": 8.617}, "sites": [["Y", "4i", 0, 0, 0.2842], ["Ga", "2b", 0, 0.5, 0.5], ["Si", "4g", 0, 0.2965, 0]], "relaxed_in": "r²SCAN", "starting_structure": "a calculated one from the Alexandria database"}, "values": {"plasma_frequency_eV": 4.29, "rms_fermi_velocity_1e5_m_per_s": 5.58, "resistivity_times_mean_free_path_1e-16_ohm_m2": 16.4, "lowest_plasma_frequency_eV": 3.15, "highest_plasma_frequency_eV": 5.21, "resistivity_times_mean_free_path_along_best_axis_1e-16_ohm_m2": 12.2, "resistivity_times_mean_free_path_along_worst_axis_1e-16_ohm_m2": 26.7}, "ground_state": {"method": "r²SCAN", "program": "dft", "energy_above_hull_meV_per_atom": 49, "magnetic_order": "none"}, "notes_on_the_results": {"notes": ["The plasma frequency is 5.21 eV along b, 4.27 along a and 3.15 along c, with a root mean square of 4.29. On their own k-mesh, these sums have 0.46 states per eV and atom at the Fermi level.", "The resistivity times λ is 12.2 × 10⁻¹⁶ Ω m² along b, 15.8 along a and 26.7 along c, with a harmonic mean of 16.4."]}, "run_times": {"this_property": ["r²SCAN single point with band energies, 4 runs (5 atoms, 576 k-points): from 11 s (bands at 136 k-points) to 22 s (bands at 320 k-points) on 4 vCPUs (AMD EPYC), summing to 64 s.", "r²SCAN single point with band energies (5 atoms, 576 k-points, bands at 911 k-points): 10 s on 16 vCPUs (AMD EPYC).", "BoltzTraP2, band interpolation and Boltzmann transport, 3 runs (5 atoms, 4 bands): from 7 s (136 irreducible k-points) to 12 s (911 irreducible k-points) on 4 vCPUs (AMD EPYC), summing to 27 s.", "Together these used 8.7 vCPU-minutes."]}}